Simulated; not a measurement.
{"film": "amorphous In–Ga–Zn oxide (In:Ga:Zn = 2:2:1)", "defect": "one added H", "series": "Added H atoms in amorphous In–Ga–Zn oxide (In:Ga:Zn = 2:2:1), from site to site", "method": "Plane-wave PAW DFT in our DFT code, at the one k-point (¼, ¼, ¼) and at the film's own fixed lattice. r²SCAN found the structures, with the middle of a smooth cutoff at 330 eV in the searches and then at 540 eV. HSE06, DD-PBE0 and HISS are single points at those structures, at 510 eV. DD-PBE0 has 1/ε∞ = 0.278 of exact exchange, by the film's calculated ε∞, and HISS is a double range-separated hybrid. An even number of electrons was relaxed without spin, and then tested for a lower magnetic state in r²SCAN, but in the hybrids only at saddles with a narrow gap. \"HSE06, relaxed\" is no single point, but has each structure converged again in HSE06. At each charge DFT relaxed starting structures about the site, and for a full shell that stayed there a learned potential proposed more. The lowest form at the site was taken, which needn't be the lowest in the cell. Where hops were searched, it then settled, step by step, into any lower minimum that it reaches with its electrons kept, either over less than 0.2 eV or, if that minimum is no hop away, by a way no higher than its lowest hop. Values are for the settled form unless they say otherwise. H was searched throughout one sphere, of radius 3.5 Å about an O, so its forms lie at different places. At +1 it's a hydroxyl. At −1 it was searched as H⁻ on metal, and separately as a hydroxyl beside two electrons that metals trap within 4.2 Å of the H, and a level takes the lower of those in each method unless it says otherwise. That second search mostly began by drawing two metals together as the O between them made way. It had no learned potential, hops or settling, so how fast its form arises is unknown, and charge 0 wasn't started from it. A hop moves an O or H by over 1.5 Å to another site, or changes what an H is bonded to. It keeps any trapped electrons at every minimum and saddle on its way, and in r²SCAN has a barrier back of at least 0.15 eV. Its barrier is r²SCAN's highest saddle over the start, with no zero-point energy or correction for images. Where it has several, those within 0.1 eV of that one were tested too, and some lower ones, as where its prefactor is large. Its rate adds the waiting time over any of them that lengthens the wait by a quarter or more in some method. An untested one may still be the slowest. A rate is along that one way, and counts no time in any minimum but the start. A hop's end may fall further. A single hop may be undone, so these aren't the activation energies of diffusion. Climbing-image nudged elastic bands (NEBs) ran towards the likeliest neighbouring minima. A saddle was sought at each hump, and any that converged was relaxed down both sides, until saddles, or NEBs with no hump, joined the two ends, or a few rounds had run. The lowest hops found are given, with each sort of end in turn. Rates are from harmonic transition-state theory with quantum modes and no thermal expansion, times Skodje and Truhlar's tunnelling factor for a parabolic barrier. A prefactor is one saddle's rate divided by exp(−barrier/kT), so it includes the zero-point energy, which the barrier leaves out. Every method's rate has r²SCAN's prefactor, in which any other mode within 15 cm⁻¹ of zero counts as 15. The modes are the whole cell's, at the lower cutoff. Structures and charges are r²SCAN's. In, Ga and Zn count as bonded to O within 2.65, 2.35 and 2.5 Å, and to H within 2.45, 2.2 and 2.25. A bond to O is broken or made if it passes that by 0.15 Å on both sides. Coordinates are in Å from the O, the vacant site, the H or the middle of two H.", "film's_making": "The film is modelled by 8 cubic, periodic and stoichiometric cells of 168 atoms, with no surface and no hydrogen of their own. A learned potential cooled each from a melt, at 10 K/ps from 1,900 to 700 K, at no pressure. r²SCAN relaxed the cells to zero pressure, though a cube keeps a shear stress of about 1 GPa, and aged them: it put a vacancy (neutral, and +2) or a proton at each O, or a hydride beside each metal atom, relaxed, undid that and relaxed again, and kept any form that was over 0.04 eV lower with no O–O or metal–metal bond. A wider search can still find lower ones. A sputtered or ALD film isn't made so, and its structure may differ.", "known_errors": "At 34 sites r²SCAN's search was repeated with twice the effort and another seed. Of their 50 lowest barriers, 37 stayed within 0.05 eV. The rest moved by a median of 24%, and three several-fold, mostly as the defect began in another form. At the full cutoff and with opposite finite differences, 12 hops' r²SCAN prefactors moved by 0.08 of a decade (root mean square; 20%), but the harmonic approximation itself wasn't tested. Converged again in cells eight times as large, in r²SCAN at the lower cutoff, 61 barriers moved by 0.10 eV (root mean square; 12% of their mean), and most where the defect rearranges the film widely. Nine more had saddles whose filled level lay over r²SCAN's conduction edge or within 0.3 eV of it, and at least four of those ionised. Even with their electrons kept at the defect, the nine fell by 25% on average (17% in HSE06 at those structures), and two by over 75%. At the same structures, 31 r²SCAN barriers differed in VASP by 0.05 eV (root mean square; 6%). Against the RPA at the same structures, 36 barriers of defects with H were on average 12% lower in r²SCAN, and 7 to 8% in HSE06 and DD-PBE0, while HISS's scattered by 12%. For 24 of bare vacancies, the root mean square difference was 5% in HSE06 and DD-PBE0, 10% in r²SCAN and 14% in HISS. ", "lab_check": "We found no measurement of single hops in a film, or of H⁻'s, so only H⁺'s long-range diffusion was tested. For H⁺ in crystalline In₂O₃, HSE06's diffusivity at 450 °C was 6 times the measured one, within our bar of 30 times, but its activation energy was 44% (0.21 eV) too high, which misses our bar of 25%. In amorphous InGaZnO₄, HSE06's diffusivity (a geometric mean of eight cells) was off from four measured ones by a factor of 12 (from the logarithms' root mean square), within the bar of 30, being about 12 times too low at 100 °C and 19 times too high at 400. Its activation energy was 54% (0.44 eV) over the slope through those four, which misses the bar of 25%, and the other methods' were 46 to 68% over. The search was widened after the first comparison, in which HSE06 had a factor of 14 and 61%. The four are from one study, by way of a later paper's figure, of films rich in H whose ratio we took to be 1:1:1, and don't lie on one line: deuterium's slope up to 200 °C is 0.89 eV, and H's from 300 °C is 1.29. In crystalline ZnO, where we set no bar as measured slopes disagree, HSE06's diffusivity at 300 °C was about 85 times two measured ones, which traps may lower. Models of films' anneals and transistors' drift that were built on like calculations have missed their tests against measurements.", "cell": {"atoms": "In28 Ga28 Zn14 O98", "side_Å": 13.03, "film's_density_g/cm³": 5.88}, "site": "cell 6, site 84, an O that was chosen at random, apart from its cell's others", "charges": [{"charge": "+1", "start": {"hydrogen_is": "a hydroxyl", "hydrogen": [{"nearest_O_Å": 0.986, "next_O_Å": 1.69, "between_those_O_Å": 2.63, "nearest_O's_metals": "Ga at 1.83 Å (4 O), In at 2.18 Å (5 O)", "Bader_charge_e": 0.63}]}, "search": "17 relaxations at neighbouring places, 21 NEBs and 25 saddles", "hops": [{"hop": "the proton moves to another O", "saddles_on_the_way": 2, "H_moves_Å": [3.39], "film's_change": {"furthest_move": "Ga by 1.05 Å", "move_over_0.5_Å": "1 Ga", "bonds_broken": "1 Ga–O", "bonds_made": "1 Ga–O"}, "saddle": {"its_unstable_mode_moves_most": "H", "hydrogen": [{"nearest_O_Å": 1.148, "next_O_Å": 1.32, "between_those_O_Å": 2.45, "nearest_O's_metals": "Ga at 1.88 Å (4 O), Zn at 2.06 Å (4 O), Zn at 2.17 Å (5 O)", "Bader_charge_e": 0.62}], "atoms_within_3.5_Å_of_the_moving_H_xyz": "H 0.00 0.00 0.00; O 0.65 -0.94 0.09; O -0.62 1.16 0.16; Ga 0.43 -1.05 1.96; Zn 2.02 0.12 -1.20; Ga -2.08 0.74 1.15; O -1.24 -0.10 -2.32; O 2.30 1.39 0.50; O -1.34 -0.58 2.31; In 0.67 2.62 1.06; O 1.16 1.70 -2.19; Ga -0.61 1.63 -2.51; Zn 0.78 -2.99 -0.12; O 1.62 -1.40 -2.53; Ga -0.15 -1.37 -3.04; O 1.60 -0.11 2.96; Zn -3.00 -0.23 -1.53", "imaginary_wavenumber_cm⁻¹": 576}, "end": {"hydrogen_is": "a hydroxyl", "hydrogen": [{"nearest_O_Å": 0.982, "next_O_Å": 1.88, "between_those_O_Å": 2.82, "nearest_O's_metals": "Ga at 1.91 Å (4 O), Zn at 2.08 Å (4 O), Zn at 2.29 Å (5 O)", "Bader_charge_e": 0.6}]}, "end_over_the_start_eV": {"r²SCAN": 0.01, "HSE06": 0.0, "DD-PBE0": -0.01, "HISS": -0.07, "HSE06, relaxed": -0.01}, "barrier_eV": {"r²SCAN": 0.33, "HSE06": 0.37, "DD-PBE0": 0.39, "HISS": 0.45, "HSE06, relaxed": 0.37}, "barrier's_range_across_methods": {"eV": 0.12, "percent_of_their_mean": 33}, "zero-point_change_eV": -0.12, "other_saddles_that_slow_it": [{"over_r²SCAN's_highest_eV": {"r²SCAN": -0.05, "HSE06": -0.1, "DD-PBE0": -0.13, "HISS": -0.22}, "imaginary_wavenumber_cm⁻¹": 494, "zero-point_change_eV": -0.02, "prefactor_THz": {"100 °C": 17.0, "250 °C": 17.0, "400 °C": 17.0}}], "rates": {"100 °C": {"prefactor_THz": 51.0, "log10_of_the_rate_per_second": {"r²SCAN": 9.1, "HSE06": 8.7, "DD-PBE0": 8.5, "HISS": 7.6, "HSE06, relaxed": 8.7}, "range_in_decades": 1.5, "H's_rate_over_D's": 2.7}, "250 °C": {"prefactor_THz": 17.0, "log10_of_the_rate_per_second": {"r²SCAN": 10.0, "HSE06": 9.6, "DD-PBE0": 9.5, "HISS": 8.9, "HSE06, relaxed": 9.7}, "range_in_decades": 1.1, "H's_rate_over_D's": 2.2}, "400 °C": {"prefactor_THz": 10.0, "log10_of_the_rate_per_second": {"r²SCAN": 10.5, "HSE06": 10.2, "DD-PBE0": 10.1, "HISS": 9.6, "HSE06, relaxed": 10.2}, "range_in_decades": 0.8, "H's_rate_over_D's": 1.9}}, "notes": ["Its rates, and H's over D's (in r²SCAN), count the other saddle given too, while the barrier and the prefactor beside them are those of r²SCAN's highest alone. A height over it is from single points at both saddles, as the search left them, with spin tested only at a narrow gap. Relaxed HSE06 takes HSE06's."]}, {"hop": "the proton moves to another O", "saddles_on_the_way": 1, "H_moves_Å": [1.42], "film's_change": {"furthest_move": "Ga by 1.06 Å", "move_over_0.5_Å": "1 Ga", "bonds_broken": "1 Ga–O", "bonds_made": "1 Ga–O"}, "saddle": {"its_unstable_mode_moves_most": "H", "hydrogen": [{"nearest_O_Å": 1.005, "next_O_Å": 1.68, "between_those_O_Å": 2.47, "nearest_O's_metals": "Ga at 1.96 Å (4 O), Zn at 2.08 Å (4 O), In at 2.17 Å (5 O)", "Bader_charge_e": 0.64}], "atoms_within_3.5_Å_of_the_moving_H_xyz": "H 0.00 0.00 0.00; O 0.08 0.33 -0.95; O 1.02 -0.88 1.00; Ga 1.40 -1.04 -1.43; Zn 1.23 2.03 -0.64; Ga -0.12 -1.80 2.04; In -1.21 -0.09 -2.64; O -1.66 -2.14 1.08; O 2.72 1.42 0.44; O 0.76 -2.75 -1.23; Zn -1.06 -2.95 -0.57; In 2.61 0.09 2.00; O -2.97 0.33 -1.47; O 0.89 -0.59 -3.27", "imaginary_wavenumber_cm⁻¹": 119}, "end": {"hydrogen_is": "a hydroxyl", "hydrogen": [{"nearest_O_Å": 0.972, "next_O_Å": 2.55, "between_those_O_Å": 2.72, "nearest_O's_metals": "Ga at 1.99 Å (4 O), Zn at 2.12 Å (4 O), In at 2.19 Å (5 O)", "Bader_charge_e": 0.6}]}, "end_over_the_start_eV": {"r²SCAN": 0.26, "HSE06": 0.27, "DD-PBE0": 0.25, "HISS": 0.2, "HSE06, relaxed": 0.26}, "barrier_eV": {"r²SCAN": 0.53, "HSE06": 0.59, "DD-PBE0": 0.6, "HISS": 0.66, "HSE06, relaxed": 0.59}, "barrier's_range_across_methods": {"eV": 0.13, "percent_of_their_mean": 21}, "zero-point_change_eV": -0.04, "rates": {"100 °C": {"prefactor_THz": 2.5, "log10_of_the_rate_per_second": {"r²SCAN": 5.2, "HSE06": 4.4, "DD-PBE0": 4.3, "HISS": 3.5, "HSE06, relaxed": 4.4}, "range_in_decades": 1.7, "H's_rate_over_D's": 1.3}, "250 °C": {"prefactor_THz": 2.0, "log10_of_the_rate_per_second": {"r²SCAN": 7.2, "HSE06": 6.6, "DD-PBE0": 6.5, "HISS": 6.0, "HSE06, relaxed": 6.6}, "range_in_decades": 1.2, "H's_rate_over_D's": 1.2}, "400 °C": {"prefactor_THz": 1.8, "log10_of_the_rate_per_second": {"r²SCAN": 8.3, "HSE06": 7.8, "DD-PBE0": 7.7, "HISS": 7.3, "HSE06, relaxed": 7.8}, "range_in_decades": 1.0, "H's_rate_over_D's": 1.1}}}, {"hop": "the proton moves to another O", "saddles_on_the_way": 3, "at_the_highest": "a rearrangement on the way", "H_moves_Å": [3.27], "film's_change": {"furthest_move": "Ga by 1.08 Å", "move_over_0.5_Å": "1 Ga, 1 Zn and 1 O", "bonds_broken": "1 In–O, 1 Ga–O and 1 Zn–O", "bonds_made": "1 In–O and 1 Ga–O"}, "saddle": {"its_unstable_mode_moves_most": "H", "hydrogen": [{"nearest_O_Å": 0.983, "next_O_Å": 1.89, "between_those_O_Å": 2.71, "nearest_O's_metals": "Ga at 1.84 Å (4 O), Ga at 2.10 Å (5 O)", "Bader_charge_e": 0.61}], "atoms_within_3.5_Å_of_the_moving_H_xyz": "H 0.00 0.00 0.00; O 0.20 0.18 -0.94; O -1.46 0.05 1.19; O 1.47 -0.22 1.54; Ga -1.53 0.08 -1.55; Zn 1.40 -1.91 0.12; Ga 0.91 2.16 -0.85; In -0.07 1.18 2.23; O -0.08 2.53 0.67; O -2.03 -1.67 -1.28; O 2.57 1.29 -0.77; O 0.10 -2.83 1.14; O -2.76 1.34 -0.99; Zn -1.73 2.83 -0.33; O 0.91 -2.98 -1.58; O -0.42 2.69 -2.19", "imaginary_wavenumber_cm⁻¹": 77}, "end": {"hydrogen_is": "a hydroxyl", "hydrogen": [{"nearest_O_Å": 0.979, "next_O_Å": 1.93, "between_those_O_Å": 2.87, "nearest_O's_metals": "Ga at 1.86 Å (4 O), Ga at 2.05 Å (5 O)", "Bader_charge_e": 0.58}]}, "end_over_the_start_eV": {"r²SCAN": 0.05, "HSE06": -0.01, "DD-PBE0": -0.06, "HISS": -0.21, "HSE06, relaxed": -0.04}, "barrier_eV": {"r²SCAN": 0.54, "HSE06": 0.55, "DD-PBE0": 0.55, "HISS": 0.54, "HSE06, relaxed": 0.55}, "barrier's_range_across_methods": {"eV": 0.01, "percent_of_their_mean": 2}, "zero-point_change_eV": 0.01, "rates": {"100 °C": {"prefactor_THz": 1.2, "log10_of_the_rate_per_second": {"r²SCAN": 4.8, "HSE06": 4.7, "DD-PBE0": 4.6, "HISS": 4.7, "HSE06, relaxed": 4.7}, "range_in_decades": 0.1, "H's_rate_over_D's": 1.0}, "250 °C": {"prefactor_THz": 1.3, "log10_of_the_rate_per_second": {"r²SCAN": 6.9, "HSE06": 6.8, "DD-PBE0": 6.8, "HISS": 6.9, "HSE06, relaxed": 6.8}, "range_in_decades": 0.1, "H's_rate_over_D's": 1.0}, "400 °C": {"prefactor_THz": 1.4, "log10_of_the_rate_per_second": {"r²SCAN": 8.1, "HSE06": 8.0, "DD-PBE0": 8.0, "HISS": 8.1, "HSE06, relaxed": 8.0}, "range_in_decades": 0.1, "H's_rate_over_D's": 1.0}}}]}, {"charge": "−1", "start": {"hydrogen_is": "H on metal", "hydrogen": [{"nearest_O_Å": 2.353, "its_metals": "Ga at 1.54 Å (3 O)", "Bader_charge_e": -0.4}]}, "search": "22 relaxations at neighbouring places, 21 NEBs and 32 saddles", "ionising": "It can give electrons to the conduction band, as it becomes a hydroxyl. In r²SCAN the lowest such way found has its top 2.05 eV over the start. That is only an upper bound, and has no rate, since the band lies well over its true edge at this k-point.", "hops": [{"hop": "H moves among the metals", "saddles_on_the_way": 2, "at_the_highest": "a rearrangement on the way", "H_moves_Å": [3.14], "film's_change": {"furthest_move": "O by 1.28 Å", "move_over_0.5_Å": "5 O, 2 In and 1 Zn", "bonds_broken": "3 In–O, 1 Ga–O and 2 Zn–O", "bonds_made": "2 In–O, 2 Ga–O and 1 Zn–O"}, "saddle": {"its_unstable_mode_moves_most": "O", "hydrogen": [{"nearest_O_Å": 2.483, "its_metals": "Ga at 1.60 Å (4 O)", "Bader_charge_e": -0.43}], "moving_O's_metals": "Ga at 1.91 Å (4 O), In at 2.23 Å (6 O), In at 2.30 Å (6 O), Ga at 2.32 Å (4 O)", "atoms_within_3.5_Å_of_the_moving_O_xyz": "O 0.00 0.00 0.00; Ga -0.41 -0.51 1.80; In -0.14 0.66 -2.13; In 2.03 0.94 0.55; Ga 0.42 -2.14 -0.78; H 1.22 -2.10 0.61; O 1.34 -0.06 2.29; O -2.23 0.51 -1.67; O 1.74 1.59 -1.70; O -0.15 -1.50 -2.59; In -1.01 2.50 1.43; O -1.32 0.82 2.68; O 1.02 2.85 0.90; O -1.25 -2.88 -0.61; O -2.83 -1.13 1.08; Ga -3.26 -0.40 -0.53; O -0.72 -2.23 2.38; O 3.38 -0.26 -0.48", "imaginary_wavenumber_cm⁻¹": 148}, "end": {"hydrogen_is": "H on metal", "hydrogen": [{"nearest_O_Å": 2.516, "its_metals": "In at 1.78 Å (4 O)", "Bader_charge_e": -0.43}]}, "end_over_the_start_eV": {"r²SCAN": 0.09, "HSE06": 0.07, "DD-PBE0": 0.09, "HISS": 0.12, "HSE06, relaxed": 0.06}, "barrier_eV": {"r²SCAN": 0.57, "HSE06": 0.63, "DD-PBE0": 0.66, "HISS": 0.78, "HSE06, relaxed": 0.63}, "barrier's_range_across_methods": {"eV": 0.21, "percent_of_their_mean": 32}, "zero-point_change_eV": -0.07, "rates": {"100 °C": {"prefactor_THz": 46.0, "log10_of_the_rate_per_second": {"r²SCAN": 6.0, "HSE06": 5.2, "DD-PBE0": 4.8, "HISS": 3.1, "HSE06, relaxed": 5.1}, "range_in_decades": 2.9, "H's_rate_over_D's": 1.1}, "250 °C": {"prefactor_THz": 33.0, "log10_of_the_rate_per_second": {"r²SCAN": 8.0, "HSE06": 7.5, "DD-PBE0": 7.2, "HISS": 6.0, "HSE06, relaxed": 7.4}, "range_in_decades": 2.0, "H's_rate_over_D's": 1.1}, "400 °C": {"prefactor_THz": 28.0, "log10_of_the_rate_per_second": {"r²SCAN": 9.2, "HSE06": 8.8, "DD-PBE0": 8.5, "HISS": 7.6, "HSE06, relaxed": 8.7}, "range_in_decades": 1.6, "H's_rate_over_D's": 1.1}}}, {"hop": "from H on metal to a hydroxyl", "saddles_on_the_way": 1, "H_moves_Å": [1.4], "film's_change": {"furthest_move": "O by 1.14 Å", "move_over_0.5_Å": "3 O and 1 Ga", "bonds_broken": "2 In–O", "bonds_made": "1 In–O"}, "saddle": {"its_unstable_mode_moves_most": "H", "hydrogen": [{"nearest_O_Å": 1.338, "next_O_Å": 2.57, "between_those_O_Å": 2.62, "nearest_O's_metals": "Ga at 2.00 Å (5 O), In at 2.15 Å (6 O), In at 2.31 Å (5 O)", "its_metals": "Ga at 1.81 Å (3 O), In at 2.36 Å (6 O)", "Bader_charge_e": 0.09}], "atoms_within_3.5_Å_of_the_moving_H_xyz": "H 0.00 0.00 0.00; O 1.23 0.53 0.10; Ga -1.33 -1.12 -0.47; In 0.14 2.06 1.14; In 1.79 -1.43 -0.98; O 0.86 -0.07 -2.42; O -0.05 -2.44 -0.82; Ga 1.54 1.47 -1.63; O -0.10 2.50 -1.12; O -2.15 1.61 0.81; In -1.99 1.55 -1.54; O -0.51 0.89 2.80; O -2.03 -0.65 -2.25; Ga -2.29 0.51 2.36", "imaginary_wavenumber_cm⁻¹": 1253}, "end": {"hydrogen_is": "a hydroxyl", "hydrogen": [{"nearest_O_Å": 0.985, "next_O_Å": 2.4, "between_those_O_Å": 2.64, "nearest_O's_metals": "Ga at 2.15 Å (5 O), In at 2.21 Å (6 O), In at 2.39 Å (5 O)", "Bader_charge_e": 0.51}], "trapped_electrons": {"of_the_highest_filled_level": "Ga with 3 O has 22% (and gains 0.75 e), In with 5 O has 13% (and gains 0.34 e)", "closest_of_those_metals": "Ga–In at 2.64 Å, against 2.99 in the perfect film"}}, "end_over_the_start_eV": {"r²SCAN": 0.36, "HSE06": 0.35, "DD-PBE0": 0.41, "HISS": 0.64, "HSE06, relaxed": 0.35}, "barrier_eV": {"r²SCAN": 1.05, "HSE06": 1.17, "DD-PBE0": 1.24, "HISS": 1.51, "HSE06, relaxed": 1.18}, "barrier's_range_across_methods": {"eV": 0.46, "percent_of_their_mean": 38}, "zero-point_change_eV": -0.12, "rates": {"100 °C": {"prefactor_THz": 2600.0, "log10_of_the_rate_per_second": {"HSE06": -0.4, "DD-PBE0": -1.3, "HISS": -5.0, "HSE06, relaxed": -0.5}, "range_in_decades": 4.6, "H's_rate_over_D's": 4.1}, "250 °C": {"prefactor_THz": 650.0, "log10_of_the_rate_per_second": {"HSE06": 3.5, "DD-PBE0": 2.9, "HISS": 0.3, "HSE06, relaxed": 3.4}, "range_in_decades": 3.3, "H's_rate_over_D's": 2.3}, "400 °C": {"prefactor_THz": 380.0, "log10_of_the_rate_per_second": {"HSE06": 5.8, "DD-PBE0": 5.3, "HISS": 3.3, "HSE06, relaxed": 5.7}, "range_in_decades": 2.6, "H's_rate_over_D's": 1.9}}, "notes": ["At the saddle, in r²SCAN, the highest filled level lies over the conduction edge or within 0.3 eV of it, so in a larger cell the band may take its electrons."]}]}], "note_on_the_runs": "A run of rough relaxations has up to four, with the time of all and the steps of the longest.", "run_times": ["rough r²SCAN relaxations of a search, in our DFT code, 11 runs (169 atoms): 96 to 590 s each on 8 vCPUs (AMD EPYC, Intel Xeon).", "rough r²SCAN bands, with their saddles and descents, in our DFT code, 42 runs (169 atoms): 140 to 3,012 s each on 8 vCPUs (AMD EPYC, Intel Xeon).", "r²SCAN saddle search and single point, in our DFT code, 6 runs (169 atoms): 280 to 984 s each on 8 vCPUs (AMD EPYC).", "single points in HSE06, DD-PBE0, HISS, with the search for lower states, in our DFT code, 10 runs (169 atoms): 40 to 92 s each on one H200.", "HSE06 saddle search and single point, in our DFT code, 5 runs (169 atoms): 27 to 38 s each on one H200.", "r²SCAN relaxation and single point, in our DFT code, 5 runs (169 atoms): 218 to 275 s each on 8 vCPUs (AMD EPYC).", "HSE06 relaxation and single point, in our DFT code, 5 runs (169 atoms): 22 to 31 s each on one H200.", "the whole cell's rough r²SCAN force constants, by finite differences, in our DFT code, 7 runs (169 atoms): 175 to 214 s each on one H200.", "the whole cell's rough r²SCAN force constants, by finite differences, in our DFT code, 3 runs (169 atoms): 194 to 225 s each on one H100.", "single points in r²SCAN, HSE06, DD-PBE0, HISS, with the search for lower states, in our DFT code, 6 runs (169 atoms): 46 to 83 s each on one H100."]}